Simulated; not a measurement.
{"material": "amorphous Hf₀.₆Ga₀.₄O₁.₁N₀.₄₇ on InAs", "family": "amorphous insulators on silicon, germanium and other cubic channels", "design": {"channel": "InAs", "host": "Hf", "guest": "Ga", "share": 0.4, "nitrogen": 0.3}, "what": "one cell of amorphous Hf₀.₆Ga₀.₄O₁.₁N₀.₄₇", "formula": "Ga17Hf26N21O46", "method": "Quenched from the melt with the learned potential PET-MAD, which also gave the vibrations, and relaxed with its cell in r²SCAN (our DFT code). The gap with vibrations is from one snapshot, so its difference from the gap at rest is noisy. A gap is at Γ. It passes over one filled level for every 20 anions, and up to as many empty ones that are spread over fewer than ten atoms. The optical permittivity is from r²SCAN in VASP.", "check_against_measurements": {"summary": "This method failed its check, against internal photoemission from one group on 12 channels and photoemission from seven groups on silicon. Between channels, a change in the insulator's conduction edge over the channel's valence edge was 0.68 eV off (root mean square), where 0.5 was allowed and predicting no change gives 0.70. A change of insulator was 0.69 eV off for electrons, against 0.64, and 0.87 for holes, against 0.92. Without silica, both were about twice as far off as predicting no change. Against internal photoemission, the conduction edges of insulators other than silica lay 0.5 eV too low on silicon, on average, and 0.5 eV too high on germanium. Barriers for holes were 0.7 eV too high on average, and Al₂O₃'s and HfO₂'s on silicon 0.9 to 2.3 eV too high. Nine of the alloy channels weren't compared, SiGe among them. The channel's gap, which the barrier for electrons subtracts, is unchecked, as are the density, the permittivity and the bonds.", "properties": {}}, "caveats": ["By our own rule, a cell is partly crystallised if its cations' strongest Bragg peak is over half a perfect crystal's. Glassy ones have 0.15 to 0.4 of it, and some lie between.", "The hybrid's gaps of these glasses can miss those of real films by about 2 eV either way. Silica's is 9.9 eV against a measured 8.9 (Afanas'ev and Stesmans, 2000)."], "quench_ps": 13.8, "partly_crystallised": false, "density_g_cm3": 7.923, "optical_permittivity_zz": 4.61, "gap_ev": {"r2scan": 3.147, "hse06": 3.977, "dielectric_dependent_pbe0": 4.442, "dielectric_dependent_pbe0_with_vibrations": 4.27}, "cations": {"Ga": {"anions_around": 4.235, "median_bond_angstrom": 1.903}, "Hf": {"anions_around": 5.962, "median_bond_angstrom": 2.122}}, "largest_force_left_ev_angstrom": 0.036, "structure_from_learned_potential": {"lattice_angstrom": [[11.295, 0.0, 0.0], [0.0, 11.295, 0.0], [0.0, 0.0, 11.295]], "sites_fractional": [["Ga", 0.6856, 0.116, 0.6724], ["O", 0.781, 0.2466, 0.7119], ["O", 0.9958, 0.6611, 0.8807], ["Hf", 0.7577, 0.5152, 0.3109], ["N", 0.9352, 0.3183, 0.5094], ["Hf", 0.855, 0.0581, 0.1563], ["O", 0.5194, 0.157, 0.687], ["O", 0.6202, 0.0236, 0.3553], ["Hf", 0.9395, 0.8471, 0.9437], ["N", 0.3058, 0.7444, 0.1446], ["O", 0.4463, 0.227, 0.3385], ["O", 0.1926, 0.0944, 0.8788], ["O", 0.6852, 0.0383, 0.8301], ["Hf", 0.7573, 0.3518, 0.5511], ["N", 0.109, 0.2693, 0.666], ["Hf", 0.9476, 0.763, 0.2583], ["Hf", 0.6309, 0.1231, 0.9772], ["Hf", 0.6259, 0.208, 0.3297], ["Hf", 0.5282, 0.4109, 0.0791], ["O", 0.7838, 0.2378, 0.9825], ["Hf", 0.8586, 0.3304, 0.1171], ["O", 0.9083, 0.4534, 0.7525], ["O", 0.9049, 0.4122, 0.2755], ["Hf", 0.4688, 0.4771, 0.4137], ["O", 0.1289, 0.4549, 0.4679], ["Hf", 0.0506, 0.3293, 0.3496], ["N", 0.6983, 0.0078, 0.0903], ["Ga", 0.3037, 0.5145, 0.8847], ["O", 0.1795, 0.9909, 0.104], ["Hf", 0.0445, 0.4276, 0.6205], ["N", 0.1789, 0.5288, 0.0252], ["N", 0.1134, 0.1658, 0.4047], ["Hf", 0.1519, 0.6875, 0.7397], ["Hf", 0.751, 0.6009, 0.0429], ["Hf", 0.1857, 0.7078, 0.0215], ["N", 0.2311, 0.7527, 0.5922], ["Ga", 0.2556, 0.8914, 0.2044], ["Ga", 0.2357, 0.0485, 0.3909], ["O", 0.0812, 0.9989, 0.6588], ["O", 0.166, 0.8994, 0.3538], ["N", 0.3472, 0.6199, 0.3761], ["O", 0.336, 0.2581, 0.8017], ["Ga", 0.3668, 0.1069, 0.867], ["N", 0.8495, 0.9173, 0.2673], ["N", 0.2506, 0.2419, 0.1271], ["Hf", 0.1182, 0.1473, 0.052], ["Ga", 0.3774, 0.7109, 0.5156], ["O", 0.5915, 0.3258, 0.8974], ["O", 0.723, 0.7883, 0.432], ["O", 0.5594, 0.8119, 0.2229], ["Ga", 0.1194, 0.7934, 0.4729], ["Ga", 0.4919, 0.9215, 0.3312], ["O", 0.5921, 0.5969, 0.3348], ["Ga", 0.1934, 0.5621, 0.3563], ["O", 0.7773, 0.2024, 0.2379], ["N", 0.8151, 0.6563, 0.2125], ["Ga", 0.9412, 0.9095, 0.6413], ["N", 0.3619, 0.003, 0.2698], ["N", 0.3371, 0.0759, 0.5219], ["N", 0.4168, 0.3686, 0.5542], ["N", 0.073, 0.2966, 0.9396], ["Hf", 0.3952, 0.1474, 0.1589], ["Hf", 0.76, 0.3694, 0.8457], ["O", 0.5584, 0.2404, 0.1435], ["O", 0.9537, 0.0089, 0.0107], ["O", 0.785, 0.7794, 0.0141], ["Hf", 0.0383, 0.4681, 0.9217], ["O", 0.3505, 0.9732, 0.7622], ["Hf", 0.0229, 0.1566, 0.5597], ["Ga", 0.6595, 0.6602, 0.4992], ["N", 0.5104, 0.6138, 0.5626], ["O", 0.4368, 0.5068, 0.7846], ["O", 0.1639, 0.5016, 0.7707], ["O", 0.378, 0.4127, 0.9877], ["O", 0.0762, 0.6778, 0.3542], ["Hf", 0.4565, 0.9855, 0.6164], ["O", 0.8739, 0.043, 0.5642], ["Ga", 0.1867, 0.9663, 0.7757], ["Ga", 0.3827, 0.2256, 0.4927], ["O", 0.7259, 0.6766, 0.6525], ["Ga", 0.708, 0.857, 0.1613], ["N", 0.6485, 0.9621, 0.6079], ["Ga", 0.1683, 0.2527, 0.8125], ["O", 0.117, 0.8402, 0.8541], ["O", 0.2816, 0.6812, 0.8669], ["N", 0.8616, 0.8401, 0.7712], ["O", 0.1591, 0.4388, 0.2538], ["Hf", 0.4797, 0.3383, 0.7239], ["O", 0.0107, 0.6258, 0.6408], ["O", 0.6475, 0.4236, 0.6863], ["Hf", 0.5725, 0.6196, 0.7399], ["O", 0.0296, 0.7733, 0.098], ["O", 0.6915, 0.1927, 0.5008], ["O", 0.6419, 0.3794, 0.392], ["N", 0.8726, 0.4658, 0.9965], ["Hf", 0.7563, 0.9515, 0.4522], ["O", 0.9873, 0.2063, 0.1648], ["N", 0.4221, 0.4643, 0.2159], ["Ga", 0.2664, 0.411, 0.1279], ["O", 0.5671, 0.7849, 0.7915], ["O", 0.9632, 0.8348, 0.4977], ["Ga", 0.692, 0.884, 0.7557], ["O", 0.4523, 0.8587, 0.4807], ["O", 0.7812, 0.5292, 0.4863], ["N", 0.4542, 0.0866, 0.9966], ["Hf", 0.8676, 0.6397, 0.7445], ["O", 0.5689, 0.5967, 0.0652], ["O", 0.704, 0.4358, 0.1505], ["Hf", 0.4537, 0.6531, 0.2085], ["O", 0.72, 0.5676, 0.8567]]}, "structure_after_r2scan": {"lattice_angstrom": [[11.141, 0.114, 0.134], [0.114, 11.386, -0.136], [0.134, -0.136, 11.332]], "sites_fractional": [["Ga", 0.6971, 0.1133, 0.6629], ["O", 0.7859, 0.2486, 0.7088], ["O", 0.9927, 0.6637, 0.8781], ["Hf", 0.7594, 0.5095, 0.3068], ["N", 0.9389, 0.3211, 0.5084], ["Hf", 0.8577, 0.0558, 0.1588], ["O", 0.5231, 0.1565, 0.6869], ["O", 0.6278, 0.0199, 0.3607], ["Hf", 0.9378, 0.8453, 0.9438], ["N", 0.3084, 0.7432, 0.147], ["O", 0.4444, 0.2282, 0.339], ["O", 0.1915, 0.0961, 0.8777], ["O", 0.6877, 0.0415, 0.825], ["Hf", 0.7551, 0.3545, 0.5488], ["N", 0.1077, 0.2716, 0.6692], ["Hf", 0.9457, 0.7559, 0.2529], ["Hf", 0.6338, 0.1252, 0.975], ["Hf", 0.6262, 0.2025, 0.3318], ["Hf", 0.53, 0.4057, 0.0787], ["O", 0.7868, 0.2378, 0.9763], ["Hf", 0.8669, 0.3264, 0.107], ["O", 0.9083, 0.4564, 0.751], ["O", 0.9051, 0.4026, 0.2718], ["Hf", 0.4673, 0.472, 0.4109], ["O", 0.1347, 0.4505, 0.4657], ["Hf", 0.0529, 0.3263, 0.3471], ["N", 0.6996, 0.0122, 0.0888], ["Ga", 0.3033, 0.5136, 0.8869], ["O", 0.1887, 0.993, 0.1053], ["Hf", 0.0472, 0.4298, 0.6192], ["N", 0.1782, 0.534, 0.0238], ["N", 0.1154, 0.1657, 0.4069], ["Hf", 0.15, 0.6878, 0.7418], ["Hf", 0.7482, 0.5989, 0.0435], ["Hf", 0.1916, 0.7113, 0.0226], ["N", 0.2222, 0.7591, 0.5939], ["Ga", 0.2608, 0.8924, 0.2062], ["Ga", 0.2393, 0.0471, 0.3952], ["O", 0.079, 0.0048, 0.6625], ["O", 0.168, 0.9001, 0.357], ["N", 0.3441, 0.6204, 0.378], ["O", 0.3337, 0.2592, 0.8018], ["Ga", 0.3701, 0.1097, 0.8626], ["N", 0.8477, 0.9122, 0.2631], ["N", 0.2503, 0.2431, 0.1316], ["Hf", 0.1232, 0.1452, 0.0534], ["Ga", 0.3737, 0.7129, 0.5168], ["O", 0.5919, 0.3271, 0.8982], ["O", 0.726, 0.7786, 0.427], ["O", 0.5615, 0.8098, 0.2226], ["Ga", 0.1129, 0.7988, 0.4733], ["Ga", 0.4969, 0.9223, 0.3352], ["O", 0.5899, 0.594, 0.3358], ["Ga", 0.1902, 0.5625, 0.3567], ["O", 0.7759, 0.2033, 0.2331], ["N", 0.8216, 0.6439, 0.208], ["Ga", 0.9367, 0.9216, 0.6527], ["N", 0.3668, 0.003, 0.2714], ["N", 0.3383, 0.0792, 0.5248], ["N", 0.4183, 0.3695, 0.5558], ["N", 0.0674, 0.2997, 0.9494], ["Hf", 0.3959, 0.1461, 0.1596], ["Hf", 0.7617, 0.3696, 0.8427], ["O", 0.5581, 0.238, 0.1429], ["O", 0.9573, 0.0055, 0.0111], ["O", 0.7827, 0.7775, 0.0187], ["Hf", 0.0389, 0.4705, 0.9195], ["O", 0.3529, 0.9729, 0.7597], ["Hf", 0.0205, 0.1613, 0.5627], ["Ga", 0.6562, 0.6583, 0.499], ["N", 0.5063, 0.615, 0.5654], ["O", 0.437, 0.5051, 0.7859], ["O", 0.1647, 0.5018, 0.7698], ["O", 0.3775, 0.4123, 0.9893], ["O", 0.0703, 0.6806, 0.3592], ["Hf", 0.4603, 0.9879, 0.6146], ["O", 0.8664, 0.0523, 0.5773], ["Ga", 0.1872, 0.9657, 0.7737], ["Ga", 0.3756, 0.2288, 0.4948], ["O", 0.7233, 0.6761, 0.651], ["Ga", 0.7042, 0.864, 0.1556], ["N", 0.6525, 0.9564, 0.6057], ["Ga", 0.1629, 0.2521, 0.8158], ["O", 0.1151, 0.8433, 0.8518], ["O", 0.2834, 0.6806, 0.8638], ["N", 0.8585, 0.8399, 0.7737], ["O", 0.1513, 0.4446, 0.2498], ["Hf", 0.4801, 0.3367, 0.7227], ["O", 0.0109, 0.6253, 0.6396], ["O", 0.6477, 0.4249, 0.688], ["Hf", 0.5685, 0.6214, 0.7422], ["O", 0.0305, 0.7735, 0.0956], ["O", 0.689, 0.1968, 0.5018], ["O", 0.6414, 0.3764, 0.3897], ["N", 0.8703, 0.4652, 0.992], ["Hf", 0.7696, 0.9362, 0.4519], ["O", 0.9895, 0.1989, 0.1676], ["N", 0.4197, 0.4611, 0.2189], ["Ga", 0.2656, 0.4122, 0.1276], ["O", 0.563, 0.7866, 0.7944], ["O", 0.953, 0.8504, 0.5023], ["Ga", 0.6869, 0.885, 0.7556], ["O", 0.4514, 0.8585, 0.481], ["O", 0.7785, 0.5259, 0.4829], ["N", 0.4544, 0.0898, 0.9931], ["Hf", 0.8636, 0.641, 0.7441], ["O", 0.5643, 0.5905, 0.0673], ["O", 0.7059, 0.4329, 0.1466], ["Hf", 0.4548, 0.6505, 0.2131], ["O", 0.718, 0.5723, 0.856]]}, "run_times": ["r²SCAN and HSE06 on the channel's crystal in our DFT code (8 atoms): 52 s on 16 vCPUs (AMD EPYC).", "melt, quench and vibrations of the glass with PET-MAD, 6 runs (110 atoms): 937 to 1,235 s each on 4 vCPUs (Intel Xeon).", "r²SCAN relaxation of the glass in our DFT code, 6 runs (110 atoms): 159 to 661 s each on 16 vCPUs (AMD EPYC, Intel Xeon).", "levels of the glass in our DFT code, once with HSE06 and twice with dielectric-dependent PBE0, 6 runs (110 atoms): 504 to 989 s each on 16 vCPUs (AMD EPYC, Intel Xeon).", "melt and quench of the insulator on the channel with PET-MAD, 10 runs (265 atoms): 1,214 to 2,891 s each on 16 vCPUs (AMD EPYC).", "r²SCAN relaxation of the stack in our DFT code, 10 runs (265 atoms): 368 to 1,745 s each on 16 vCPUs (AMD EPYC, Intel Xeon)."]}